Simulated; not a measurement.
{"formula": "Sn2S3", "space_group": "P2_1/m", "property": "effective masses", "method": {"name": "r²SCAN+rVV10 without spin–orbit coupling or phonons, as the bare bands' conductivity masses, averaged over each edge's carriers at 300 K", "program": "The DFT code and BoltzTraP2 26.3.1"}, "notes": ["A carrier's mass is the harmonic mean over directions.", "The distance to the next band is the least at one k-point, among the states within 0.1 eV of the edge.", "Coordinates of k are in the reciprocal axes of the conventional cell."], "caution": "Some of these results are doubtful; see the notes after them.", "structure": {"cell": {"a": 7.651, "b": 3.755, "c": 8.511, "beta": 98.19}, "sites": [["Sn", "2e", 0.1163, 0.25, 0.3408], ["Sn", "2e", 0.6715, 0.25, 0.1319], ["S", "2e", 0.1152, 0.25, 0.8987], ["S", "2e", 0.5564, 0.25, 0.8297], ["S", "2e", 0.7972, 0.25, 0.4401]], "relaxed_in": "r²SCAN+rVV10", "starting_structure": "a calculated one from the Alexandria database"}, "values": {"electron_mass_mₑ": 0.47, "electron_masses_by_direction_mₑ": {"at 13° from the normal to the bc plane": 0.37, "along b": 0.44, "at 13° from c": 0.74}, "electron_mass_within_layers_mₑ": 0.43, "electron_density_of_states_mass_mₑ": 0.85, "effective_density_of_conduction_states_at_300_K_per_cm3": 2e+19, "conduction_bottom_at": "near k = (0.5, 0.47, 0)", "distance_to_the_next_conduction_band_eV": 0.0, "hole_mass_mₑ": 0.36, "hole_masses_by_direction_mₑ": {"along c": 0.15, "along b": 0.65, "normal to the bc plane": 5.9}, "hole_mass_within_layers_mₑ": 0.41, "hole_density_of_states_mass_mₑ": 0.69, "effective_density_of_valence_states_at_300_K_per_cm3": 1.4e+19, "valence_top_at": "zone-boundary point k = (0, 0, 0.5)", "distance_to_the_next_valence_band_eV": 0.39}, "ground_state": {"method": "r²SCAN+rVV10", "program": "dft", "energy_above_hull_meV_per_atom": 72, "magnetic_order": "none"}, "notes_on_the_results": {"notes": ["The gap of these bands, 0.55 eV, is well under HSE06's with spin–orbit coupling, 0.95, so a light band's mass is probably too light.", "The remaining notes are on the crystal's structure and ground state.", "The crystal lies 72 meV per atom above another structure of this formula, a measured one (COD 9011236) in space group Pnma.", "At its size, the gap in r²SCAN+rVV10 is typically 20 to 40% too narrow, by our tests, and can be under half the real one."], "on_the_method": {"known_error": "These bands' gap is far from HSE06's, which our tests don't cover, and a light band's mass can then be off by a factor of two or more."}}, "run_times": {"this_property": ["r²SCAN+rVV10 single point with band energies, 6 runs (10 atoms, 96 k-points): from 5 s (bands at 64 k-points) to 11 s (bands at 286 k-points) on 16 vCPUs (AMD EPYC), summing to 51 s.", "BoltzTraP2, band interpolation and Boltzmann transport (10 atoms, 4 bands, 680 irreducible k-points): 29 s on 4 vCPUs (Intel Xeon).", "Together these used 16 vCPU-minutes."]}}